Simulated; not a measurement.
{"formula": "K2RuCl6", "space_group": "C2/m", "property": "phonon spectrum", "method": {"name": "harmonic phonons by finite displacements in r²SCAN+rVV10", "program": "The DFT code for the forces and phonopy 4.13 for the interpolation, with our own scripts for the force constants and sums"}, "notes": ["The force constants are from frozen waves at 6 distinct wavevectors, on a superlattice that is at least 13 Å across.", "The LO–TO splitting is from Born charges and ε∞ found by perturbation theory with PBEsol+U, on the crystal as relaxed in PBEsol+U, with a U of 3.5 eV on Ru, so the longitudinal modes and the highest frequency are less sure than the rest.", "The optical frequencies at Γ are without the shift of the longitudinal modes.", "The zone's boundary is listed only where a wave doubles the cell.", "The dispersion's lines are in the reciprocal axes of the conventional cell, and run from Γ up to the wave that doubles the primitive cell. A point with * is interpolated, which is least sure for the lowest branches, and can make a real mode imaginary. At ζ = 0 the longitudinal modes have their shift for that direction.", "A negative frequency is an imaginary one.", "Wavevectors q are in the reciprocal axes of the conventional cell.", "The remaining notes are on the crystal's structure and ground state.", "Without a U, the gap in r²SCAN+rVV10 of a compound with moments on an open d shell can be several times too narrow.", "r²SCAN+rVV10 can choose the wrong magnetic order, or give one to a crystal that really has none."], "caution": "Some of these results are doubtful; see the notes after them.", "structure": {"cell": {"a": 11.552, "b": 6.974, "c": 11.492, "beta": 104.25}, "sites": [["K", "4i", 0.1192, 0, 0.3707], ["K", "4i", 0.3785, 0, 0.1277], ["Ru", "4i", 0.2512, 0, 0.7492], ["Cl", "4i", 0.1099, 0, 0.8598], ["Cl", "4i", 0.3929, 0, 0.6398], ["Cl", "8j", 0.1411, 0.2623, 0.1239], ["Cl", "8j", 0.1429, 0.2375, 0.623]], "relaxed_in": "r²SCAN+rVV10", "starting_structure": "a calculated one from the Materials Project"}, "values": {"has_imaginary_modes": null, "most_imaginary_frequency_cm-1": null, "most_imaginary_at": null, "highest_frequency_cm-1": null, "optical_frequencies_at_gamma_cm-1": null, "highest_longitudinal_frequency_at_gamma_cm-1": null, "frequencies_at_zone_boundary_cm-1": null, "dispersion_cm-1": null, "density_of_states": null, "mean_frequency_cm-1": null, "zero_point_energy_meV_per_atom": null, "vibrational_entropy_J_per_K_mol_atoms": null, "isochoric_heat_capacity_J_per_K_mol_atoms": null}, "ground_state": {"method": "r²SCAN+rVV10", "program": "dft", "energy_above_hull_meV_per_atom": 0, "magnetic_order": "antiferromagnetic"}, "notes_on_the_results": {"notes": ["Harmonic force constants are symmetric, but those from this crystal's frozen waves depart from that by up to 0.36 eV/Å², where under 0.01 is usual. So the waves' forces are unsound, perhaps because the electrons didn't keep one state as the atoms moved, and they don't show whether the crystal would distort. None of the spectrum's numbers counts as a value.", "There are imaginary modes at 5 of the 6 wavevectors that were calculated. The lowest calculated mode is 127i cm⁻¹ at the zone-boundary point q = (1, 0, 0). It has 52% of its kinetic energy on Cl and 48% on K, and moves the atoms mostly along b. K moves furthest.", "The sums over the modes don't count as values, since they need every mode to be real. With every imaginary mode, which is 3.2% of all, taken as a real one of the same size, the sums over the zone give a mean frequency of 155 cm⁻¹, a zero-point energy of 28.9 meV per atom, and at 298 K an entropy of 38.5 and a heat capacity of 23.5 J/(K·mol of atoms). The lowest gap in the spectrum runs from 199 to 251 cm⁻¹.", "The forces are those of its calculated antiferromagnetic order at 0 K.", "The remaining notes are on the crystal's structure and ground state.", "The crystal's relaxation began in space group Fm-3m with 9 atoms in the primitive cell, and didn't keep that symmetry.", "The ground state leaves out spin–orbit coupling, which is strong on Ru, and can change or remove the moments, and with them the order and any gap."], "on_the_method": {"known_error": "This calculation's forces are unsound, so the errors that the method had in our tests don't apply to it."}}, "run_times": {"this_property": ["r²SCAN+rVV10 single point, 136 runs (spin-polarised): from 1.8 min (36 atoms, 72 k-points) to 27 min (72 atoms, 36 k-points) on 16 vCPUs (AMD EPYC), summing to 25 h.", "PBEsol+U single point, 2 runs (36 atoms, 12 k-points, spin-polarised): 33 to 44 s each on 4 vCPUs (AMD EPYC).", "PBEsol+U single point (36 atoms, 60 k-points, spin-polarised): 34 s on 16 vCPUs (AMD EPYC).", "PBEsol+U search for the lowest filling of the orbitals (36 atoms, 6 k-points, spin-polarised, light settings): 3.0 min on 4 vCPUs (AMD EPYC).", "PBEsol+U relaxation (36 atoms, 12 k-points, spin-polarised, 7 steps): 36 s on 16 vCPUs (AMD EPYC).", "PBEsol+U single point with band energies, 2 runs (36 atoms, 60 k-points, spin-polarised): 59 s (bands at 50 k-points) and 60 s (bands at 45 k-points) on 16 vCPUs (AMD EPYC).", "PBEsol+U DFPT permittivity and Born charges with their ground state (36 atoms, 36 k-points, 48-point k-mesh for the field's response in a reduced basis, spin-polarised): 10 min on 32 vCPUs (AMD EPYC).", "phonopy, phonon spectrum and thermal properties from given force constants (18 atoms): 4 s on 4 vCPUs (AMD EPYC).", "phonopy, phonon density of states from given force constants (18 atoms): 2 s on 4 vCPUs (AMD EPYC).", "phonopy, phonon dispersion from given force constants (18 atoms): 2 s on 4 vCPUs (AMD EPYC).", "Together these used 403 vCPU-hours."]}}